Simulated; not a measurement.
{"reaction": "[AlH2(NMe2)]2 → 2 AlH2(NMe2)", "what": "Splitting the dimer of (dimethylamido)dihydridoaluminium, in the gas", "ligands": {"NMe2": "dimethylamido"}, "about": "Each species is calculated as one uncharged molecule in vacuum, in its lowest form found, whatever its form in a real solid, liquid or vapour. Molecules are chosen to fill series, and some have never been made.", "series": ["Splitting the dimer of MH2(NMe2), in the gas", "Splitting the dimer of Al(NMe2)Z2, in the gas", "Splitting the dimer of AlH2Z, in the gas"], "method": {"program": "The DFT code, in Gaussian basis sets, with all electrons and scalar relativity (X2C).", "structures": "Shapes, conformers and spins were searched with the learned potential OrbMol-v2. The lowest few of each spin were then relaxed in PBE0-D3(BJ), which also gave the harmonic vibrations. That used x2c-TZVPPall on C and H, and the energies' basis on other atoms.", "energies": "Single points on those structures, each with a search for lower electronic states, in x2c-TZVPPall (quadruple zeta from K on) with added diffuse functions, and with no counterpoise correction. Open shells are unrestricted, and so is a singlet where that lowers it. Each species has the spin that is lowest in ωB97M-V, which is the main method. ωB97M(2) is a double hybrid.", "CCSD(T)": "On restricted Hartree–Fock orbitals, in x2c-TZVPPall, plus MP2's change on going to x2c-QZVPPall with added diffuse functions. Hf to Hg instead have cc-pwCVTZ-PP and cc-pwCVQZ-PP, with core potentials. The valence is correlated, with any shells just under it, and the rest is frozen. It isn't extrapolated to a complete basis.", "thermal_terms": "An ideal gas at 1 bar, of rigid rotors with PBE0-D3(BJ)'s unscaled harmonic vibrations. The entropy of modes under about 100 cm⁻¹ is damped by Grimme's formula. Only one conformer counts, so entropies and free energies of floppy molecules are rough. All the methods share these terms, and the spin–orbit shift.", "charges_and_bond_orders": "Intrinsic charges and spin populations come from the DFT code's own form of intrinsic atomic orbitals, and bond orders are Wiberg–Mayer indices in similar orbitals.", "spin_orbit_coupling": "Only degenerate radicals' first-order lowering is counted, from their PBE0 orbitals, or for a free atom from the DFT code's built-in PBE atom."}, "check_against_measurements": "This reaction counts as unchecked, as the check had too few cases like it. On 20 measured enthalpies of splitting dimers (halides of Li, Na, K, Al, Ga, In, Sn and Fe, and Al2Me6), ωB97M-V is off by a mean of 5 kJ/mol (3.1%), and passes the marks that were set beforehand.", "check_of_the_search": "Of 139 random reactions that were searched again, with 2.5 times the effort and other random starts, 0 of 263 species and 2 of 32 saddles came out over 4 kJ/mol lower. The largest fall in a barrier was 41 kJ/mol (13%). The reaction enthalpies moved by a mean of 0.1 kJ/mol (0.04%). That leaves out 1 whose repeat hadn't ended.", "products_less_reactants": {"enthalpy_at_298_K_kJ_per_mol": {"ωB97M-V": 228.9, "PBE0-D3(BJ)": 230.1, "r²SCAN-D4": 227.6, "ωB97M(2)": 227.3, "CCSD(T)": 229.3}, "agreement": "The 5 values agree on its sign. They span 3 kJ/mol, or 1% of ωB97M-V's.", "its_parts_kJ_per_mol": {"ωB97M-V electronic energy": 237.8, "spin–orbit shift": 0.0, "PBE0-D3(BJ) zero-point energy": -11.5, "heating to 298 K": 2.6}, "PBE0-D3(BJ)_entropy_at_298_K_J_per_mol_K": 191, "ωB97M-V_Gibbs_energy_at_1_bar_kJ_per_mol": {"298 K": 172, "500 K": 132, "700 K": 94}, "D3(BJ)_dispersion's_part_of_PBE0's_value_kJ_per_mol": 24.4}, "ceilings_on_the_rate": {"method": "A rough ceiling, as no path was searched: the equilibrium constant, times the rate at which the two products would rejoin if every collision of hard spheres 5 Å across did so, and at most kT/h. A barrier to rejoining, a change of spin or the need to line up makes the real rate lower, perhaps by powers of ten. It's the forward rate alone, in the high-pressure limit, so a small molecule at a reactor's pressure can be far slower, and a surface far faster. The rates aren't checked against measurements, and an error of 10 kJ/mol changes one 8-fold at 300 °C. The methods share their entropies, whose error can be tenfold too, and isn't in the spread.", "200 °C": {"log10_of_the_rate_per_s": {"ωB97M-V": -5.7, "PBE0-D3(BJ)": -5.8, "r²SCAN-D4": -5.6, "ωB97M(2)": -5.5, "CCSD(T)": -5.7}, "spread_across_methods_in_powers_of_ten": 0.3, "in_ωB97M-V": {"set_by": "the products' parting", "ΔH_kJ_per_mol": 227, "log10_of_the_prefactor_of_exp(−ΔH/RT)_per_s": 19.4}}, "300 °C": {"log10_of_the_rate_per_s": {"ωB97M-V": -1.3, "PBE0-D3(BJ)": -1.4, "r²SCAN-D4": -1.2, "ωB97M(2)": -1.2, "CCSD(T)": -1.4}, "spread_across_methods_in_powers_of_ten": 0.3, "in_ωB97M-V": {"set_by": "the products' parting", "ΔH_kJ_per_mol": 226, "log10_of_the_prefactor_of_exp(−ΔH/RT)_per_s": 19.2}}, "400 °C": {"log10_of_the_rate_per_s": {"ωB97M-V": 1.7, "PBE0-D3(BJ)": 1.6, "r²SCAN-D4": 1.8, "ωB97M(2)": 1.8, "CCSD(T)": 1.7}, "spread_across_methods_in_powers_of_ten": 0.2, "in_ωB97M-V": {"set_by": "the products' parting", "ΔH_kJ_per_mol": 224, "log10_of_the_prefactor_of_exp(−ΔH/RT)_per_s": 19.1}}}, "species": [{"species": "[AlH2(NMe2)]2", "name": "(dimethylamido)dihydridoaluminium dimer", "formula": "C4H16Al2N2", "spin": "singlet", "starts_relaxed": {"by the learned potential": 64, "by DFT, until clearly higher": 2}, "in_PBE0-D3(BJ)": {"bonds_to_the_centre": [{"ligand": "H", "count": 4, "distances_Å": {"Al–H": 1.592}, "bond_order": 0.91, "relaxed_force_constant_N_per_m": 203, "ligand's_intrinsic_charge_e": -0.24}, {"ligand": "NMe2", "count": 2, "binds": "bridging", "distances_Å": {"Al–N": [1.962, 1.963]}, "sum_of_those_bonds'_orders": 1.02, "ligand's_intrinsic_charge_e": -0.29}], "angles_degrees": {"H–Al–H": [123], "H–Al–N": [109, 111], "N–Al–N": [89]}, "distance_between_the_centres_Å": 2.773, "bond_order_between_the_centres": 0.05, "centre's_charge_e": {"intrinsic": 0.77, "Bader": 2.33}, "dipole_moment_D": 0.7, "highest_filled_level_eV": -7.51, "orbital_gap_eV": 7.16, "zero_point_energy_kJ_per_mol": 514.4, "entropy_at_298_K_J_per_mol_K": 435, "strongest_harmonic_infrared_bands_[cm⁻¹,km/mol]": [[735, 685], [744, 499], [1880, 564], [1888, 206], [3018, 188]], "atoms_Å": "Al 0.000 0.000 0.000; H 0.697 -0.511 1.337; H -1.366 0.819 -0.003; C 0.808 2.049 -1.853; N 1.339 0.889 -1.127; C 2.576 1.261 -0.433; H 0.582 2.870 -1.165; H -0.112 1.787 -2.376; H 1.527 2.409 -2.595; H 3.334 1.609 -1.142; H 2.979 0.405 0.107; H 2.394 2.067 0.286; Al 1.474 -0.725 -2.233; H 1.105 -0.398 -3.748; H 2.781 -1.536 -1.824; C 0.139 -2.806 -0.719; N -0.077 -1.474 -1.293; C -1.301 -1.475 -2.103; H 0.250 -3.559 -1.507; H 1.041 -2.813 -0.110; H -0.706 -3.102 -0.088; H -2.173 -1.732 -1.494; H -1.474 -0.490 -2.538; H -1.227 -2.196 -2.923"}}, {"species": "AlH2(NMe2)", "name": "(dimethylamido)dihydridoaluminium", "formula": "C2H8AlN", "spin": "singlet", "starts_relaxed": {"by the learned potential": 24, "by DFT, until clearly higher": 1}, "in_PBE0-D3(BJ)": {"bonds_to_the_centre": [{"ligand": "H", "count": 2, "distances_Å": {"Al–H": 1.583}, "bond_order": 0.92, "relaxed_force_constant_N_per_m": 213, "ligand's_intrinsic_charge_e": -0.23}, {"ligand": "NMe2", "count": 1, "distances_Å": {"Al–N": 1.771}, "bond_order": 0.98, "relaxed_force_constant_N_per_m": 389, "ligand's_intrinsic_charge_e": -0.35}], "angles_degrees": {"H–Al–H": [125], "H–Al–N": [117]}, "centre's_charge_e": {"intrinsic": 0.81, "Bader": 2.27}, "dipole_moment_D": 0.97, "highest_filled_level_eV": -6.48, "orbital_gap_eV": 5.61, "zero_point_energy_kJ_per_mol": 251.5, "entropy_at_298_K_J_per_mol_K": 313, "strongest_harmonic_infrared_bands_[cm⁻¹,km/mol]": [[585, 179], [768, 242], [1929, 343], [2984, 185], [3018, 92]], "atoms_Å": "Al 0.000 0.000 0.000; H 0.447 -0.211 -1.503; H -1.494 -0.013 0.521; C 1.029 0.481 2.603; N 1.277 0.273 1.197; C 2.683 0.313 0.876; H -0.041 0.446 2.816; H 1.408 1.455 2.938; H 1.520 -0.287 3.216; H 2.841 0.153 -0.192; H 3.129 1.281 1.142; H 3.242 -0.462 1.419"}}], "notes_on_the_results": {"remarks": ["The dimer is bridged by 2 NMe2."]}, "run_times": ["search over shapes, conformers and spins, with the learned potential OrbMol-v2, 2 runs (12 to 24 atoms): 51 to 150 s each on 4 vCPUs (AMD EPYC, Intel Xeon).", "PBE0-D3(BJ) relaxations and vibrations, in the DFT code (24 atoms): 251 s on 8 vCPUs (AMD EPYC).", "single points in four functionals, with PBE0's charges and bond orders, in the DFT code (24 atoms): 131 s on 8 vCPUs (AMD EPYC).", "PBE0-D3(BJ) relaxations and vibrations, in the DFT code (12 atoms): 71 s on 4 vCPUs (AMD EPYC).", "single points in four functionals, with PBE0's charges and bond orders, in the DFT code (12 atoms): 55 s on 4 vCPUs (AMD EPYC).", "CCSD(T) in a triple-zeta basis, and MP2 in a quadruple-zeta one, in the DFT code (24 atoms): 327 s on 32 vCPUs (AMD EPYC).", "CCSD(T) in a triple-zeta basis, and MP2 in a quadruple-zeta one, in the DFT code (12 atoms): 29 s on 8 vCPUs (AMD EPYC)."]}